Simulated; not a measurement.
{"formula": "BaAl", "space_group": "R-3m", "property": "plasma frequency and Fermi velocity", "method": {"name": "r²SCAN+rVV10", "program": "The DFT code and BoltzTraP2 26.3.1", "known_error": "In our tests on 28 metals, its plasma frequencies missed the measured ones by 13% in the median and were mostly too high, most of all in the magnets Fe and FeSn, at 1.7 and 2.6 times the measured."}, "notes": ["BoltzTraP2 interpolated the bands from 3435 irreducible k-points. The sums over the Fermi surface are at 300 K, without spin–orbit coupling, averaged over magnetic domains. The plasma frequency is Drude's, unscreened. All electrons are taken to have one mean free path λ, which isn't calculated. Correlations that make electrons heavier are left out.", "These are the figures of the magnetic order that is given, and can change much with that order."], "caution": "The crystal's structure or ground state is in some doubt; see the notes after the results.", "structure": {"cell": {"a": 4.575, "c": 27.523}, "sites": [["Ba", "6c", 0, 0, 0.0887], ["Al", "6c", 0, 0, 0.3331]], "relaxed_in": "r²SCAN+rVV10", "starting_structure": "a calculated one from the Alexandria database"}, "values": {"plasma_frequency_eV": 1.45, "rms_fermi_velocity_1e5_m_per_s": 2.92, "resistivity_times_mean_free_path_1e-16_ohm_m2": 71.9, "lowest_plasma_frequency_eV": 1.37, "highest_plasma_frequency_eV": 1.48, "resistivity_times_mean_free_path_along_best_axis_1e-16_ohm_m2": 66.9, "resistivity_times_mean_free_path_along_worst_axis_1e-16_ohm_m2": 84.6}, "ground_state": {"method": "r²SCAN+rVV10", "program": "dft", "energy_above_hull_meV_per_atom": null, "magnetic_order": "antiferromagnetic"}, "notes_on_the_results": {"notes": ["The plasma frequency is 1.48 eV in the ab plane and 1.37 along c, with a root mean square of 1.45. On their own k-mesh, these sums have 0.39 states per eV and atom at the Fermi level.", "The resistivity times λ is 66.9 × 10⁻¹⁶ Ω m² in the ab plane and 84.6 along c, with a harmonic mean of 71.9.", "The remaining notes are on the crystal's structure and ground state.", "The spin density's absolute value adds up to 0.28 μB per formula unit, and the moments within atomic spheres, without their signs, to 0.02. Before it's relaxed, this state lies 1.5 meV per atom below the one without spin, and 1.5 on a finer k-mesh. Another pattern of the spins is too close in energy to rank, so the pattern is in doubt, and with it the bands near the Fermi level. DFT often gives a metal weak moments that the real one lacks, so this one's may not be real.", "In its magnetic order, a distortion strains the crystal by up to 0.3%, which is averaged out in the structure that is given.", "The energy above the hull has no value, since the competing phases weren't searched for spins that no one atom holds, which could lower them too. The crystal's state without spin lies at least 28 meV per atom above the hull, by our list of measured and predicted phases in the same method, and perhaps much more."]}, "run_times": {"this_property": ["r²SCAN+rVV10 single point with band energies, 11 runs (8 atoms, 968 k-points, spin-polarised): from 4.6 min to 16 min (both of those: bands at 320 k-points) on 16 vCPUs (Intel Xeon), summing to 82 min.", "BoltzTraP2, band interpolation and Boltzmann transport, 4 runs (8 atoms, 14 bands): from 4 s (64 irreducible k-points) to 12 s (1,280 irreducible k-points) on 4 vCPUs (AMD EPYC), summing to 27 s.", "BoltzTraP2, band interpolation and Boltzmann transport (8 atoms, 14 bands, 3,435 irreducible k-points): 40 s on 32 vCPUs (AMD EPYC).", "Together these used 22 vCPU-hours."]}}